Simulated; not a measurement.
{"formula": "La2NF", "space_group": "R-3m", "property": "plasma frequency and Fermi velocity", "method": {"name": "r²SCAN", "program": "The DFT code and BoltzTraP2 26.3.1", "known_error": "In our tests on 28 metals, its plasma frequencies missed the measured ones by 13% in the median and were mostly too high, most of all in the magnets Fe and FeSn, at 1.7 and 2.6 times the measured."}, "notes": ["BoltzTraP2 interpolated the bands from 728 irreducible k-points. The sums over the Fermi surface are at 300 K, without spin–orbit coupling. The plasma frequency is Drude's, unscreened. All electrons are taken to have one mean free path λ, which isn't calculated. Correlations that make electrons heavier are left out."], "structure": {"cell": {"a": 3.684, "c": 18.701}, "sites": [["La", "6c", 0, 0, 0.2597], ["N", "3a", 0, 0, 0], ["F", "3b", 0, 0, 0.5]], "relaxed_in": "r²SCAN", "starting_structure": "a calculated one, made by putting other elements into a structure from the Materials Project or the Crystallography Open Database and relaxing it with the learned potential PET-OMat"}, "values": {"plasma_frequency_eV": 4.18, "rms_fermi_velocity_1e5_m_per_s": 6.29, "resistivity_times_mean_free_path_1e-16_ohm_m2": 18.6, "lowest_plasma_frequency_eV": 2.67, "highest_plasma_frequency_eV": 4.75, "resistivity_times_mean_free_path_along_best_axis_1e-16_ohm_m2": 14.7, "resistivity_times_mean_free_path_along_worst_axis_1e-16_ohm_m2": 39.6}, "ground_state": {"method": "r²SCAN", "program": "dft", "energy_above_hull_meV_per_atom": 60, "magnetic_order": "none"}, "notes_on_the_results": {"notes": ["The plasma frequency is 4.75 eV in the ab plane and 2.67 along c, with a root mean square of 4.18. On their own k-mesh, these sums have 0.31 states per eV and atom at the Fermi level.", "The resistivity times λ is 14.7 × 10⁻¹⁶ Ω m² in the ab plane and 39.6 along c, with a harmonic mean of 18.6."]}, "run_times": {"this_property": ["r²SCAN single point with band energies, 5 runs (4 atoms, 784 k-points): from 10 s (bands at 132 k-points) to 17 s (bands at 728 k-points) on 4 vCPUs (AMD EPYC), summing to 67 s.", "BoltzTraP2, band interpolation and Boltzmann transport, 3 runs (4 atoms, 2 bands): from 6 s (728 irreducible k-points) to 8 s (132 irreducible k-points) on 4 vCPUs (AMD EPYC), summing to 21 s.", "Together these used 5.9 vCPU-minutes."]}}